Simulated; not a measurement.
{"formula": "SrSiN2", "space_group": "C2/c", "property": "spin–orbit splittings at the band edges", "method": {"name": "r²SCAN with spin–orbit coupling", "program": "dft", "known_error": "In our tests on 11 semiconductors with no atom heavier than tellurium, r²SCAN's split-off energies were typically 5% under the measured ones (in Carrier and Wei, arXiv:cond-mat/0403409), while its gaps are usually too narrow, and its spin splittings have had only one test against measurement (Sakano et al., arXiv:1205.3005)."}, "notes": ["The bands, and so the gap, were made self-consistent with spin–orbit coupling, with no atom moved.", "The crystal has an inversion, which with time reversal keeps every level twofold, so no band's spins are split.", "The remaining notes are on the crystal's structure and ground state.", "The gap in r²SCAN is typically 20 to 30% too narrow, by our tests."], "structure": {"cell": {"a": 8.441, "b": 8.441, "c": 11.774, "beta": 100.26}, "sites": [["Sr", "8f", 0.0335, 0.188, 0.3856], ["Sr", "8f", 0.2144, 0.4386, 0.104], ["Si", "8f", 0.1015, 0.1886, 0.6626], ["Si", "8f", 0.1448, 0.4349, 0.837], ["N", "4e", 0, 0.449, 0.25], ["N", "4e", 0, 0.9272, 0.25], ["N", "8f", 0.043, 0.3116, 0.9253], ["N", "8f", 0.2081, 0.0621, 0.5824], ["N", "8f", 0.2391, 0.3116, 0.7502]], "relaxed_in": "r²SCAN", "starting_structure": "a calculated one from the Alexandria database"}, "values": {"r²SCAN_gap_without_the_coupling_eV": 2.83, "r²SCAN_gap_with_the_coupling_eV": 2.83, "valence_top_at": "Γ", "conduction_bottom_at": "Γ", "valence_spin_splitting_meV": 0, "valence_spin_splitting_coefficient_α_eV_Å": 0, "conduction_spin_splitting_meV": 0, "conduction_spin_splitting_coefficient_α_eV_Å": 0}, "measured": ["Measured on SrSiN2 (P21/c): optical gap 4.2 eV (roughly, at an unstated temperature)."], "ground_state": {"method": "r²SCAN", "program": "dft", "energy_above_hull_meV_per_atom": 41, "magnetic_order": "none"}, "notes_on_the_results": {"notes": ["Without the coupling, neither edge is a threefold level that lies clear of the other bands, so no split-off energy is given.", "The remaining notes are on the crystal's structure and ground state.", "The crystal lies 41 meV per atom above another structure of this formula, a measured one (COD 4343851) in space group P2_1/c."]}, "run_times": {"this_property": ["r²SCAN+SOC single point with band energies (32 atoms, 24 k-points, with a search for the band edges over many further k-points): 15 s on 16 vCPUs (AMD EPYC)."]}}